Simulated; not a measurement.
{"formula": "FeNiRh4", "space_group": "Pmmm", "property": "orbital make-up of the electronic states", "method": {"name": "r²SCAN, with Löwdin's projections of the states", "program": "our DFT code", "known_error": "In our tests on 61 crystals, our DFT code and VASP agreed within 0.05 eV on a centre and 1 point on a share nine times in ten, but another choice of orbitals often changes a share by 10 to 60% of itself, and typically moves a centre by 0.1 eV, or by 0.3 for an early metal's d and 0.7 for a metal's p."}, "notes": ["Our DFT code projects the states on free atoms' orbitals, made orthogonal by Löwdin's method, and our own script averages over energy, so counts and shares are approximate.", "A shell's centre is the mean energy of the middle 80% of its filled states, over all its element's atoms, and its marks are the means around their 10% and 90% points. Its count includes its share of the bonds, so a formally empty shell has one too.", "Energies are from the Fermi level, and states are counted down to −12 eV. A shell may have gaps between its marks, so its centre is a mean and needn't be a level. Weight in a distant band can pull a mark far out, and the centre too.", "Densities of states are of both spins, and are converged to about 5%, except beside narrow peaks and in dips. Those at the Fermi level are averaged over about 0.1 eV, so beside a steep edge they take in its tail.", "The rest of the states lies in shells that aren't named, such as most elements' outer s, or in no orbital, as between the atoms. Most metals' empty p shells aren't projected on, so their neighbours' counts and shares take in part of that weight.", "The remaining notes are on the crystal's structure and ground state.", "r²SCAN puts the magnetic metals Cr, Fe and Co too low in energy beside many of their compounds, so one that has been made can seem unstable, most of all where that element is among its competing phases.", "r²SCAN can give a metal moments that are too large, or that the real one lacks, and can choose the wrong order."], "caution": "The crystal's structure or ground state is in some doubt; see the notes after the results.", "structure": {"cell": {"a": 2.688, "b": 3.672, "c": 7.956}, "sites": [["Fe", "1a", 0, 0, 0], ["Ni", "1h", 0.5, 0.5, 0.5], ["Rh", "2q", 0, 0, 0.3378], ["Rh", "2t", 0.5, 0.5, 0.1665]], "relaxed_in": "r²SCAN", "starting_structure": "a calculated one from the Alexandria database"}, "values": {"filled_shells": {"Fe 3d": {"electrons_per_atom": 6.5, "centre_eV": -3.52, "lower_mark_eV": -5.5, "upper_mark_eV": -0.9}, "Ni 3d": {"electrons_per_atom": 8.7, "centre_eV": -1.92, "lower_mark_eV": -4.1, "upper_mark_eV": -0.5}, "Rh 4d": {"electrons_per_atom": 8.2, "centre_eV": -3.08, "lower_mark_eV": -5.4, "upper_mark_eV": -0.7}}, "states_at_the_fermi_level_per_eV_per_atom": 1.18, "mean_states_per_eV_per_atom_in_ranges_from_the_fermi_level": {"−1.5 to 0 eV": 1.38, "−0.3 to 0 eV": 1.24, "0 to 0.3 eV": 1.25, "0 to 1.5 eV": 1.02}, "shares_at_the_fermi_level_percent": {"Rh 4d": 70, "Ni 3d": 14, "Fe 3d": 9, "the rest": 7}, "states_at_the_fermi_level_per_eV_per_atom_of_its_element": {"Fe 3d": 0.66, "Ni 3d": 0.99, "Rh 4d": 1.23}}, "ground_state": {"method": "r²SCAN", "program": "our DFT code", "energy_above_hull_meV_per_atom": 88, "magnetic_order": "ferrimagnetic"}, "notes_on_the_results": {"notes": ["Within 1.5 eV of the Fermi level the density of states, per eV and atom and averaged over about 0.1 eV, is highest (1.57) at the lower end of that range. Within 1.5 eV of the Fermi level it is lowest (0.71) at +0.95 eV.", "The remaining notes are on the crystal's structure and ground state.", "In its magnetic order, a distortion shifts atoms by up to 0.01 Å, which is averaged out in the structure that is given."]}, "run_times": {"this_property": ["Our DFT code, r²SCAN single point with density of states (24 atoms, 200 k-points, 972-point k-mesh for the density of states, spin-polarised): 5.7 min on 16 vCPUs (AMD EPYC)."]}}